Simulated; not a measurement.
{"formula": "Zr3Ru2Pt", "space_group": "P4/mmm", "property": "plasma frequency and Fermi velocity", "method": {"name": "r²SCAN", "program": "The DFT code and BoltzTraP2 26.3.1", "known_error": "In our tests on 28 metals, its plasma frequencies missed the measured ones by 13% in the median and were mostly too high, most of all in the magnets Fe and FeSn, at 1.7 and 2.6 times the measured."}, "notes": ["BoltzTraP2 interpolated the bands from 462 irreducible k-points. The sums over the Fermi surface are at 300 K, without spin–orbit coupling. The plasma frequency is Drude's, unscreened. All electrons are taken to have one mean free path λ, which isn't calculated. Correlations that make electrons heavier are left out."], "structure": {"cell": {"a": 3.249, "c": 10.098}, "sites": [["Zr", "1a", 0, 0, 0], ["Zr", "2g", 0, 0, 0.3261], ["Ru", "2h", 0.5, 0.5, 0.1633], ["Pt", "1d", 0.5, 0.5, 0.5]], "relaxed_in": "r²SCAN", "starting_structure": "a calculated one from the Alexandria database"}, "values": {"plasma_frequency_eV": 4.86, "rms_fermi_velocity_1e5_m_per_s": 4.98, "resistivity_times_mean_free_path_1e-16_ohm_m2": 11.1, "lowest_plasma_frequency_eV": 4.52, "highest_plasma_frequency_eV": 5.47, "resistivity_times_mean_free_path_along_best_axis_1e-16_ohm_m2": 8.69, "resistivity_times_mean_free_path_along_worst_axis_1e-16_ohm_m2": 12.9}, "ground_state": {"method": "r²SCAN", "program": "dft", "energy_above_hull_meV_per_atom": 100, "magnetic_order": "none"}, "notes_on_the_results": {"notes": ["The plasma frequency is 4.52 eV in the ab plane and 5.47 along c, with a root mean square of 4.86. On their own k-mesh, these sums have 0.65 states per eV and atom at the Fermi level.", "The resistivity times λ is 12.9 × 10⁻¹⁶ Ω m² in the ab plane and 8.69 along c, with a harmonic mean of 11.1."]}, "run_times": {"this_property": ["r²SCAN single point with band energies, 4 runs (6 atoms, 432 k-points): from 12 s (bands at 84 k-points) to 34 s (bands at 320 k-points) on 4 vCPUs (Intel Xeon), summing to 95 s.", "r²SCAN single point with band energies (6 atoms, 432 k-points, bands at 462 k-points): 10 s on 16 vCPUs (Intel Xeon).", "BoltzTraP2, band interpolation and Boltzmann transport, 3 runs (6 atoms, 7 bands): from 6 s (84 irreducible k-points) to 8 s (192 irreducible k-points) on 4 vCPUs (Intel Xeon), summing to 21 s.", "Together these used 10 vCPU-minutes."]}}